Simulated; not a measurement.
{"step": "Rh(cyclo[CH2CH2CHCHCH2CHCHCH])* → Rh* + cyclo[CH2CH2CHCHCH2CHCHCH]*", "face": "Rh(100)", "about": "Part of a network of reactions for the thermal atomic layer deposition of Rh on itself. The slab was cut from the crystal at rev-vdW-DF2's lattice (a = 3.811 Å), and is 7.6 Å thick, with its lowest 60% of atoms held. In rev-vdW-DF2 its surface energy is 14% above that of the lowest face that was tried, (111). In rev-vdW-DF2's tests of this slab with Cl, CO and an adatom, a finer k-mesh than the energies' moved an energy of adsorption by up to 0.01 eV (0.6%), a wider cell (where the site was the same) by 0.007 eV (0.4%), and more held layers by 0.02 eV (1.1%), where the percentages are of those energies' mean size.", "method": "Plane-wave PAW DFT in our DFT code. rev-vdW-DF2 made the structures and vibrations, from starts that learned potentials proposed, and r²SCAN+rVV10, optB88-vdW and RPBE are single points on those structures. optB88-vdW is close kin to rev-vdW-DF2, so their agreement shows little, and RPBE has no dispersion, so it binds large fragments too weakly. A star marks what is adsorbed. Each fragment is alone in its cell on a clean face, where a film that grows is crowded and rough. Energies are electronic, with no zero-point energy unless they say so. The slab is Rh80, with its lowest 48 atoms held, in a cell of 1.16 nm² by 27.5 Å, with a dipole correction. Its k-mesh is 2×2 shifted for structures and 3×3 for energies, which are extrapolated from a Gaussian smearing of 0.2 eV. Each energy had a search for lower electronic states. rev-vdW-DF2's also tested for a magnet, and the other methods have spin only where it found one. Wavenumbers are with the slab held still, so by the reduced mass the stretch of a bond to one of its atoms is too low, by up to about half where that atom is much the lighter. Reactants and products are each at their lowest found, and apart, from runs that aren't among those timed here. Atoms count as bonded within 1.22 times the sum of their covalent radii plus 0.1 Å, and hollows of different stacking aren't told apart.", "search": "The learned potential PET-MAD began 32 scans, and refined the lowest, which it also tried at 24 other places. Another learned potential climbed from 32 copies of the lowest tops. DFT tried 2 of the lowest paths, and a lower one may exist. Moves between sites and conformers are taken to be faster than the step. One calculator jumped between all these structures, which is the likely cause of any warning on its trajectory's energy.", "known_errors": ["Against 15 barriers of small molecules on Ru, Rh, Ir and NiAl, derived from measurements (three are those of functionals that match molecular beams, one of them RPBE), the mean absolute error was 0.41 eV (46% of the mean size) in rev-vdW-DF2, 0.50 (55%) in r²SCAN+rVV10, 0.35 (39%) in optB88-vdW and 0.16 (18%) in RPBE. On average rev-vdW-DF2 put the 7 from the gas 0.56 eV (77%) too low, the 5 splittings on the surface 0.29 eV (31%) too low and the 3 recombinations 0.28 eV (22%) too high. In rev-vdW-DF2, 29 differences between them of over 0.2 eV (0.87 on average) were 58% off, and 86% had the right sign. So rev-vdW-DF2 missed our pass mark (0.2 eV and 25%, with differences under 50% off and 85% right in sign). RPBE met it. Trends between faces are barely tested. No measured case had a halogen, a precursor or a large ligand, or was on Mo or a silicide.", "In all 26 whole reactions that were checked against tabulated enthalpies (of metal halides, carbonyls and RuO₄), all four methods put the way from the gaseous precursor to the film too far uphill, by a mean 1.6 to 1.9 eV a molecule (47% to 57% of the mean size). Their spread doesn't show this error, and how it's shared among the steps is unknown.", "A random 162 steps were searched again on PET-MAD alone, about three times as hard and from another seed. In rev-vdW-DF2 its top was over 0.1 eV lower (about 14% of a typical barrier) in 24, and that much higher in 11. Only 10 of the lower ones were converged saddles that lead to the products, and those were at most 0.5 eV lower.", "As a test of the program alone, VASP made r²SCAN+rVV10 single points on the same structures for 1099 steps of smaller fragments without spin. Its barriers differed from our DFT code's by a mean 0.004 eV (0.6% of their mean size), and by at most 0.03."], "outcome": "The top is a saddle that was converged on DFT's forces, with a negative curvature along its mode. DFT relaxations from its two sides gave the structures before and after it. Those could stop at 0.05 eV/Å, so either may be a shelf and no true minimum. It's the highest point of a path of several stages, not all of which DFT followed.", "top_above_the_reactants_eV": {"rev-vdW-DF2": 0.99, "r²SCAN+rVV10": 0.98, "optB88-vdW": 0.91, "RPBE": 1.27, "range": "0.36 eV, 35% of their mean size (0.08 eV without RPBE)"}, "reaction_energy_eV": {"rev-vdW-DF2": -0.21, "r²SCAN+rVV10": -0.23, "optB88-vdW": -0.27, "RPBE": -0.02, "range": "0.25 eV, 137% of their mean size (0.06 eV without RPBE)", "signs": "too near zero to tell"}, "rates": {"about": "By transition-state theory, at kT/h over the highest in free energy of the top and the two sides, with no tunnelling, diffusion or count of equivalent paths. Where two fragments meet, a constant is per site, and is to be multiplied by both coverages. The adsorbate's atoms vibrate harmonically on a rigid slab, with imaginary modes and those under 50 cm⁻¹ raised to that, which understates the entropy of what is loosely bound.", "°C": [200, 300, 400], "forward": {"rev-vdW-DF2_zero_point_change_to_the_top_eV": -0.02, "rev-vdW-DF2_prefactor_over_the_top_at_300_°C_per_s": "1.5e+12", "log10_rate_constant_per_s": {"rev-vdW-DF2": [1.9, 3.7, 5.0], "r²SCAN+rVV10": [2.0, 3.8, 5.0], "optB88-vdW": [2.8, 4.4, 5.6], "RPBE": [-1.1, 1.2, 2.8], "range": [3.9, 3.2, 2.8], "range_without_RPBE": [0.9, 0.7, 0.6]}}, "backward": {"rev-vdW-DF2_zero_point_change_to_the_top_eV": -0.03, "rev-vdW-DF2_prefactor_over_the_top_at_300_°C_per_s": "1.4e+12", "log10_rate_constant_per_s": {"rev-vdW-DF2": [-0.3, 1.9, 3.4], "r²SCAN+rVV10": [-0.4, 1.8, 3.3], "optB88-vdW": [-0.1, 2.0, 3.5], "RPBE": [-1.2, 1.1, 2.7], "range": [1.1, 0.9, 0.8], "range_without_RPBE": [0.3, 0.2, 0.2]}}}, "in_rev-vdW-DF2": {"apart": {"Rh(cyclo[CH2CH2CHCHCH2CHCHCH])*": "Rh to 4 Rh; C to 1 Rh; C to 2 Rh", "Rh*": "Rh to 4 Rh", "cyclo[CH2CH2CHCHCH2CHCHCH]*": "C to 1 Rh (×5)"}, "along_the_path": {"before": {"eV_against_the_top_on_the_structures_mesh": -0.73, "parting_Rh1–C13_Å": 2.44, "bonded": "Rh to 4 Rh; C to 1 Rh (×5)"}, "top": {"eV_against_the_top_on_the_structures_mesh": 0.0, "parting_Rh1–C13_Å": 2.96, "bonded": "Rh to 2 Rh; C to 1 Rh (×5)"}, "after": {"eV_against_the_top_on_the_structures_mesh": -1.14, "parting_Rh1–C13_Å": 3.89, "bonded": "Rh to 4 Rh; C to 1 Rh (×5)"}}, "at_the_top": {"bonds_to_the_slab_Å": {"Rh1–Rh(s)": [2.35, 2.36], "C2–Rh(s)": [2.21], "C4–Rh(s)": [2.16], "C9–Rh(s)": [2.12], "C11–Rh(s)": [2.16], "C19–Rh(s)": [2.13]}, "own_bonds_Å": {"C2–C4": 1.42, "C4–C6": 1.52, "C6–C9": 1.52, "C9–C11": 1.47, "C11–C13": 1.52, "C13–C16": 1.54, "C2–C19": 1.46, "C16–C19": 1.53}, "bader_charge_e": -0.24, "bader_charges_e": {"Rh1": 0.0, "C2": -0.1, "C4": -0.08, "C6": 0.05, "C9": -0.09, "C11": -0.09, "C13": 0.04, "C16": 0.04, "C19": -0.08}, "work_function_eV": {"clean": 5.37, "with_it": 4.26}, "d_band_centre_of_the_bonded_atoms_when_clean_eV": -1.69, "largest_move_of_a_slab_atom_Å": 0.18, "wavenumbers_cm-1": "81i 71 91 113 134 164 182 213 248 273 300 334 362 377 477 514 556 631 646 716 742 777 785 804 834 871 915 929 954 979 1003 1025 1125 1152 1172 1184 1192 1231 1262 1277 1300 1304 1320 1344 1357 1382 1394 1420 1427 2644 2828 2834 2838 2852 2878 2888 2900 2918 2953 2990", "structure_Å": "Rh1 0.00 0.00 1.80; C2 -1.98 -4.51 2.08; H3 -3.06 -4.77 2.09; C4 -1.11 -5.62 2.26; H5 -1.62 -6.56 2.49; C6 0.31 -5.61 2.82; H7 0.27 -5.27 3.88; H8 0.63 -6.66 2.85; C9 1.41 -4.84 2.10; H10 2.39 -5.32 2.28; C11 1.53 -3.38 2.14; H12 2.60 -3.09 2.18; C13 0.77 -2.53 3.14; H14 1.03 -1.47 2.91; H15 1.24 -2.70 4.13; C16 -0.75 -2.66 3.33; H17 -1.11 -1.68 3.70; H18 -0.94 -3.36 4.17; C19 -1.71 -3.08 2.21; H20 -2.66 -2.53 2.32; Rh(s) 1.53 0.12 0.01; Rh(s) -1.50 0.13 0.00; Rh(s) -1.30 -5.31 0.13; Rh(s) 1.37 -5.27 0.03; Rh(s) 1.37 -2.62 0.12; Rh(s) -1.35 -2.58 0.17"}}, "run_times": ["a search for a fragment's poses with the learned potential PET-MAD (100 atoms): 803 s on 16 vCPUs (AMD EPYC).", "a search for a step's saddles with the learned potential PET-MAD (100 atoms): 1,978 s on 16 vCPUs (Intel Xeon).", "rev-vdW-DF2 search for a saddle and its ends in our DFT code, with the learned potential PET-MAD choosing the steps (100 atoms): 3,488 s on 16 vCPUs (Intel Xeon).", "rev-vdW-DF2 relaxation of a slab in our DFT code (80 atoms): 67 s on 16 vCPUs (Intel Xeon).", "rev-vdW-DF2 single point on a slab in our DFT code, with a search for lower electronic states, 3 runs (80 to 100 atoms): 27 to 740 s each on 16 vCPUs (AMD EPYC).", "r²SCAN+rVV10 single point on a slab in our DFT code, with a search for lower electronic states, 2 runs (80 to 100 atoms): 194 to 504 s each on 16 vCPUs (AMD EPYC).", "optB88-vdW single point on a slab in our DFT code, with a search for lower electronic states, 2 runs (80 to 100 atoms): 53 to 210 s each on 16 vCPUs (AMD EPYC, Intel Xeon).", "RPBE single point on a slab in our DFT code, with a search for lower electronic states, 2 runs (80 to 100 atoms): 59 to 156 s each on 16 vCPUs (AMD EPYC, Intel Xeon).", "searches for saddles and their ends with a learned potential, and not DFT (100 atoms): 16 s on one shared H100.", "rev-vdW-DF2 force constants of an adsorbate by finite differences in our DFT code, 4 runs (100 atoms): 902 to 1,210 s each on 16 vCPUs (AMD EPYC, Intel Xeon)."]}